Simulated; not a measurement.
{"reaction": "Ti(NEtMe)(OMe)3 → Ti(NEtMe)(OMe)2 + OMe", "what": "Loss of OMe from (ethylmethylamido)trimethoxotitanium as a radical, in the gas", "ligands": {"NEtMe": "ethylmethylamido", "OMe": "methoxo"}, "about": "Each species is calculated as one uncharged molecule in vacuum, in its lowest form found, whatever its form in a real solid, liquid or vapour. Molecules are chosen to fill series, and some have never been made.", "series": ["Loss of OMe from M(NEtMe)(OMe)3 as a radical, in the gas", "Loss of X from Ti(NEtMe)X3 as a radical, in the gas", "Loss of OMe from Ti(OMe)3Z as a radical, in the gas"], "method": {"program": "The DFT code, in Gaussian basis sets, with all electrons and scalar relativity (X2C).", "structures": "Shapes, conformers and spins were searched with the learned potential OrbMol-v2. The lowest few of each spin were then relaxed in PBE0-D3(BJ), which also gave the harmonic vibrations. That used x2c-TZVPPall on C and H, and the energies' basis on other atoms.", "energies": "Single points on those structures, each with a search for lower electronic states, in x2c-TZVPPall (quadruple zeta from K on) with added diffuse functions, and with no counterpoise correction. Open shells are unrestricted, and so is a singlet where that lowers it. Each species has the spin that is lowest in ωB97M-V, which is the main method. ωB97M(2) is a double hybrid. Its second-order term can fail badly for a partly filled d shell, above all in the first row.", "CCSD(T)": "On restricted Hartree–Fock orbitals, in x2c-TZVPPall, plus MP2's change on going to x2c-QZVPPall with added diffuse functions. Hf to Hg instead have cc-pwCVTZ-PP and cc-pwCVQZ-PP, with core potentials. The valence is correlated, with any shells just under it, and the rest is frozen. It isn't extrapolated to a complete basis.", "thermal_terms": "An ideal gas at 1 bar, of rigid rotors with PBE0-D3(BJ)'s unscaled harmonic vibrations. The entropy of modes under about 100 cm⁻¹ is damped by Grimme's formula. Only one conformer counts, so entropies and free energies of floppy molecules are rough. All the methods share these terms, and the spin–orbit shift.", "charges_and_bond_orders": "Intrinsic charges and spin populations come from the DFT code's own form of intrinsic atomic orbitals, and bond orders are Wiberg–Mayer indices in similar orbitals.", "spin_orbit_coupling": "Only degenerate radicals' first-order lowering is counted, from their PBE0 orbitals, or for a free atom from the DFT code's built-in PBE atom."}, "check_against_measurements": "This reaction counts as unchecked, as the check had too few cases like it. On 30 measured transition metals' bond enthalpies (nearly all to F, Cl or methyl, and none of them to Zr or Hf), ωB97M-V is off by a mean of 18 kJ/mol (4.8%), and passes the marks that were set beforehand.", "check_of_the_search": "Of 139 random reactions that were searched again, with 2.5 times the effort and other random starts, 0 of 263 species and 2 of 32 saddles came out over 4 kJ/mol lower. The largest fall in a barrier was 41 kJ/mol (13%). The reaction enthalpies moved by a mean of 0.1 kJ/mol (0.04%). That leaves out 1 whose repeat hadn't ended.", "doubts": ["Some of these results are doubtful; see the notes after them."], "products_less_reactants": {"enthalpy_at_298_K_kJ_per_mol": {"ωB97M-V": 378.5, "PBE0-D3(BJ)": 378.0, "r²SCAN-D4": 396.4, "ωB97M(2)": 400.0, "CCSD(T)": 408.1}, "agreement": "The 5 values agree on its sign. They span 30 kJ/mol, or 8% of ωB97M-V's.", "its_parts_kJ_per_mol": {"ωB97M-V electronic energy": 392.8, "spin–orbit shift": -0.8, "PBE0-D3(BJ) zero-point energy": -14.2, "heating to 298 K": 0.7}, "PBE0-D3(BJ)_entropy_at_298_K_J_per_mol_K": 160, "ωB97M-V_Gibbs_energy_at_1_bar_kJ_per_mol": {"298 K": 331, "500 K": 295, "700 K": 259}, "D3(BJ)_dispersion's_part_of_PBE0's_value_kJ_per_mol": 11.7}, "the_broken_bond_in_PBE0-D3(BJ)": {"ligand": "OMe", "distances_Å": {"Ti–O": 1.802}, "bond_order": 0.93, "relaxed_force_constant_N_per_m": 343, "ligand's_intrinsic_charge_e": -0.4, "ligand's_Bader_charge_e": -0.6, "electronic_energy_to_part_the_unrelaxed_fragments_kJ_per_mol": 450, "their_relaxation_afterwards_kJ_per_mol": {"the rest": -53, "the ligand": -4}}, "ceilings_on_the_rate": {"method": "A rough ceiling, as no path was searched: the equilibrium constant, times the rate at which the two products would rejoin if every collision of hard spheres 5 Å across did so, and at most kT/h. A barrier to rejoining, a change of spin or the need to line up makes the real rate lower, perhaps by powers of ten. It's the forward rate alone, in the high-pressure limit, so a small molecule at a reactor's pressure can be far slower, and a surface far faster. The rates aren't checked against measurements, and an error of 10 kJ/mol changes one 8-fold at 300 °C. The methods share their entropies, whose error can be tenfold too, and isn't in the spread.", "200 °C": {"log10_of_the_rate_per_s": {"ωB97M-V": -23.2, "PBE0-D3(BJ)": -23.2, "r²SCAN-D4": -25.2, "ωB97M(2)": -25.6, "CCSD(T)": -26.5}, "spread_across_methods_in_powers_of_ten": 3.3, "in_ωB97M-V": {"set_by": "the products' parting", "ΔH_kJ_per_mol": 377, "log10_of_the_prefactor_of_exp(−ΔH/RT)_per_s": 18.4}}, "300 °C": {"log10_of_the_rate_per_s": {"ωB97M-V": -15.9, "PBE0-D3(BJ)": -15.8, "r²SCAN-D4": -17.5, "ωB97M(2)": -17.8, "CCSD(T)": -18.5}, "spread_across_methods_in_powers_of_ten": 2.7, "in_ωB97M-V": {"set_by": "the products' parting", "ΔH_kJ_per_mol": 376, "log10_of_the_prefactor_of_exp(−ΔH/RT)_per_s": 18.4}}, "400 °C": {"log10_of_the_rate_per_s": {"ωB97M-V": -10.7, "PBE0-D3(BJ)": -10.6, "r²SCAN-D4": -12.1, "ωB97M(2)": -12.3, "CCSD(T)": -13.0}, "spread_across_methods_in_powers_of_ten": 2.3, "in_ωB97M-V": {"set_by": "the products' parting", "ΔH_kJ_per_mol": 375, "log10_of_the_prefactor_of_exp(−ΔH/RT)_per_s": 18.4}}}, "species": [{"species": "Ti(NEtMe)(OMe)3", "name": "(ethylmethylamido)trimethoxotitanium", "formula": "C6H17NO3Ti", "spin": "singlet", "starts_relaxed": {"by the learned potential": 40, "by DFT, until clearly higher": 3}, "in_PBE0-D3(BJ)": {"bonds_to_the_centre": [{"ligand": "NEtMe", "count": 1, "distances_Å": {"Ti–N": 1.882}, "bond_order": 1.0, "relaxed_force_constant_N_per_m": 330, "ligand's_intrinsic_charge_e": -0.29}, {"ligand": "OMe", "count": 2, "distances_Å": {"Ti–O": 1.802}, "bond_order": 0.93, "relaxed_force_constant_N_per_m": 343, "ligand's_intrinsic_charge_e": -0.4}, {"ligand": "OMe", "count": 1, "distances_Å": {"Ti–O": 1.79}, "bond_order": 0.97, "relaxed_force_constant_N_per_m": 357, "ligand's_intrinsic_charge_e": -0.37}], "angles_degrees": {"N–Ti–O": [108, 109], "O–Ti–O": [107, 112, 114]}, "centre's_charge_e": {"intrinsic": 1.45, "Bader": 2.26}, "dipole_moment_D": 0.61, "highest_filled_level_eV": -6.18, "orbital_gap_eV": 5.61, "zero_point_energy_kJ_per_mol": 616.4, "entropy_at_298_K_J_per_mol_K": 582, "strongest_harmonic_infrared_bands_[cm⁻¹,km/mol]": [[623, 312], [1169, 268], [1194, 808], [1222, 352], [2998, 245]], "atoms_Å": "Ti 0.000 0.000 0.000; C -1.785 3.330 -0.329; C -0.419 2.752 -0.668; N -0.464 1.396 -1.175; C -0.936 1.271 -2.530; H -2.432 3.370 -1.206; H -2.275 2.715 0.428; H -1.687 4.346 0.059; H 0.205 2.770 0.233; H 0.090 3.397 -1.399; H -0.305 1.844 -3.223; H -1.966 1.628 -2.649; H -0.913 0.225 -2.839; C 2.969 0.564 -0.302; O 1.790 0.028 0.202; H 3.603 0.922 0.516; H 3.530 -0.195 -0.857; H 2.770 1.404 -0.977; C -0.995 -2.853 -0.628; O -0.562 -1.538 -0.723; H -1.625 -3.002 0.255; H -1.580 -3.119 -1.514; H -0.142 -3.538 -0.565; C -0.424 0.779 2.906; O -0.708 0.338 1.620; H -0.729 1.824 3.030; H -0.969 0.178 3.641; H 0.647 0.704 3.126"}}, {"species": "Ti(NEtMe)(OMe)2", "name": "(ethylmethylamido)dimethoxotitanium", "formula": "C5H14NO2Ti", "spin": "doublet", "⟨S²⟩_in_ωB97M-V": 0.753, "starts_relaxed": {"by the learned potential": 32, "by DFT, until clearly higher": 2}, "in_PBE0-D3(BJ)": {"bonds_to_the_centre": [{"ligand": "NEtMe", "count": 1, "distances_Å": {"Ti–N": 1.912}, "bond_order": 0.97, "relaxed_force_constant_N_per_m": 302, "ligand's_intrinsic_charge_e": -0.36}, {"ligand": "OMe", "count": 2, "distances_Å": {"Ti–O": 1.798}, "bond_order": 0.95, "relaxed_force_constant_N_per_m": 369, "ligand's_intrinsic_charge_e": -0.42}], "angles_degrees": {"N–Ti–O": [116, 120], "O–Ti–O": [125]}, "centre's_charge_e": {"intrinsic": 1.19, "Bader": 1.84}, "centre's_intrinsic_spin_population": 1.09, "dipole_moment_D": 0.44, "highest_filled_level_eV": -4.99, "orbital_gap_eV": 4.21, "zero_point_energy_kJ_per_mol": 506.7, "entropy_at_298_K_J_per_mol_K": 509, "strongest_harmonic_infrared_bands_[cm⁻¹,km/mol]": [[1219, 689], [1240, 366], [2976, 206], [3003, 229], [3069, 149]], "atoms_Å": "Ti 0.000 0.000 0.000; C 2.354 1.690 -1.604; C 1.078 2.483 -1.425; N 0.037 1.768 -0.728; C -1.151 2.583 -0.590; H 2.778 1.400 -0.640; H 2.175 0.778 -2.179; H 3.096 2.286 -2.137; H 1.304 3.416 -0.883; H 0.704 2.797 -2.413; H -1.548 2.881 -1.571; H -0.942 3.504 -0.028; H -1.939 2.042 -0.062; C -2.538 -1.177 1.459; O -1.539 -0.482 0.797; H -3.483 -1.105 0.910; H -2.284 -2.238 1.563; H -2.695 -0.764 2.461; C 2.547 -1.880 -0.240; O 1.444 -1.049 -0.142; H 2.300 -2.790 -0.796; H 2.903 -2.173 0.754; H 3.367 -1.373 -0.760"}}, {"species": "OMe", "name": "methoxyl radical", "formula": "CH3O", "smiles": "C[O]", "spin": "doublet", "⟨S²⟩_in_ωB97M-V": 0.754}], "notes_on_the_results": {"doubts": ["ωB97M-V's reaction energy is 30 kJ/mol below CCSD(T)'s 422 (both electronic), so the main value is unsure."]}, "run_times": ["search over shapes, conformers and spins, with the learned potential OrbMol-v2, 3 runs (5 to 28 atoms): 16 to 313 s each on 4 vCPUs (AMD EPYC).", "PBE0-D3(BJ) relaxations and vibrations, in the DFT code (28 atoms): 543 s on 16 vCPUs (AMD EPYC).", "single points in four functionals, with PBE0's charges and bond orders, in the DFT code (28 atoms): 153 s on 16 vCPUs (AMD EPYC).", "PBE0-D3(BJ) relaxations and vibrations, in the DFT code (23 atoms): 743 s on 8 vCPUs (AMD EPYC).", "single points in four functionals, with PBE0's charges and bond orders, in the DFT code (23 atoms): 340 s on 8 vCPUs (AMD EPYC).", "PBE0-D3(BJ) relaxations and vibrations, in the DFT code (5 atoms): 26 s on 4 vCPUs (AMD EPYC).", "single points in four functionals, with PBE0's charges and bond orders, in the DFT code (5 atoms): 17 s on 4 vCPUs (AMD EPYC).", "CCSD(T) in a triple-zeta basis, and MP2 in a quadruple-zeta one, in the DFT code, 2 runs (23 to 28 atoms): 48 to 75 s each on one H200.", "CCSD(T) in a triple-zeta basis, and MP2 in a quadruple-zeta one, in the DFT code (5 atoms): 16 s on 4 vCPUs (AMD EPYC).", "PBE0-D3(BJ) single points of the two unrelaxed fragments, in the DFT code (23 atoms): 24 s on 8 vCPUs (AMD EPYC)."]}